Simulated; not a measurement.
{"formula": "RbGd2CuSeS3", "space_group": "Cmcm", "property": "electric field gradients and quadrupole couplings", "method": {"name": "r²SCAN", "program": "dft", "known_error": "In our tests on 74 crystals, none a known magnet or with a U, 83 quadrupole couplings lay typically 10% from the measured ones, but small ones can be far off, and in four salts with nearly degenerate d orbitals Fe's Mössbauer splittings were mostly 1.6 to 3 times too large."}, "notes": ["The gradients are for atoms at rest. Vzz is the tensor's principal value of largest size. A coupling is the size of eQVzz/h, for the isotope's tabulated quadrupole moment Q (Stone, IAEA, INDC(NDS)-0833, 2021). A site's number counts its element's sites in the structure's order.", "Spin–orbit coupling is left out, which can move the gradients at and beside Gd. In our tests it moved some heavy elements' by next to nothing, and Bi's in Bi₂Se₃ by over half.", "The gradient at Gd is less sure than the known error says: in our tests on three metals, Gd's was 0.4 to 1.6 times the measured one.", "The gradients are those of the magnetic state, whose order, uneven filling of the orbitals or slight distortion can give a site a gradient or an asymmetry that the structure's symmetry forbids. Where it makes a site's atoms differ, the largest is given. An NQR line leaves out the hyperfine field of that order, which would split it.", "The remaining notes are on the crystal's structure and ground state.", "r²SCAN can choose the wrong magnetic order, or give one to a crystal that really has none."], "caution": "Some of these results are doubtful; see the notes after them.", "structure": {"cell": {"a": 4.051, "b": 13.959, "c": 13.97}, "sites": [["Rb", "4c", 0, 0.1156, 0.25], ["Gd", "8f", 0, 0.366, 0.0576], ["Cu", "4c", 0, 0.8321, 0.25], ["Se", "4c", 0, 0.4308, 0.25], ["S", "4a", 0, 0, 0], ["S", "8f", 0, 0.257, 0.6091]], "relaxed_in": "r²SCAN", "starting_structure": "a calculated one from the Open Quantum Materials Database"}, "values": {"sites": {"Rb": {"Vzz_1e21_V_per_m2": -1.81, "asymmetry": 0.33, "isotope": "87Rb", "quadrupole_coupling_size_MHz": 5.85, "highest_NQR_line_MHz": 2.98}, "Gd": {"Vzz_1e21_V_per_m2": 3.15, "asymmetry": 0.23, "isotope": "155Gd", "quadrupole_coupling_size_MHz": 96.8, "highest_NQR_line_MHz": 48.8}, "Cu": {"Vzz_1e21_V_per_m2": -1.96, "asymmetry": 0.54, "Vzz_axis": "along a", "isotope": "63Cu", "quadrupole_coupling_size_MHz": 10.4, "highest_NQR_line_MHz": 5.45}, "Se": {"Vzz_1e21_V_per_m2": 8.45, "asymmetry": 0.59}, "S1": {"Vzz_1e21_V_per_m2": -2.19, "asymmetry": 0.8, "isotope": "33S", "quadrupole_coupling_size_MHz": 3.68, "highest_NQR_line_MHz": 2.03}, "S2": {"Vzz_1e21_V_per_m2": 3.38, "asymmetry": 0.22, "isotope": "33S", "quadrupole_coupling_size_MHz": 5.67, "highest_NQR_line_MHz": 2.86}}}, "ground_state": {"method": "r²SCAN", "program": "dft", "energy_above_hull_meV_per_atom": 5, "magnetic_order": "antiferromagnetic"}, "notes_on_the_results": {"notes": ["By Löwdin's projections, Cu's d orbitals hold 9.79 electrons, and dxy + dx²−y² − (dxz + dyz)/2 − dz² is −0.03, with z along the axis of Vzz. These counts move charge from anions to cations, so they compare only between sites with like neighbours, and to about 0.03 electron. A positive imbalance makes Vzz more positive, but uneven p orbitals, which aren't counted, often outweigh it.", "Where the asymmetry is near 1, Vzz's sign and axis say little.", "The remaining notes are on the crystal's structure and ground state.", "At its size, the gap in r²SCAN is typically 20 to 40% too narrow, by our tests, and can be under half the real one."]}, "run_times": {"this_property": ["r²SCAN single point with electric field gradients (16 atoms, 96 k-points, spin-polarised): 1.7 min on 16 vCPUs (Intel Xeon).", "r²SCAN single point (16 atoms, 96 k-points, spin-polarised): 94 s on 16 vCPUs (Intel Xeon).", "Together these used 53 vCPU-minutes."]}}